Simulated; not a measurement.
{"formula": "Mn3O2(BO3)", "space_group": "Pbam", "property": "dielectric response", "method": {"name": "r²SCAN+U (U = 1.7 eV on Mn) finite displacements for the vibrations and the Born charges, by forces and Berry phases, and HSE06 perturbation theory for the electronic permittivity, at 0 K, in its magnetic order and averaged over that order's domains", "program": "dft", "known_error": "In our tests of this method on magnetic insulators in which HSE06 gave a value, most of them with a U, the electronic permittivity was typically 5% from the measured one (12 crystals, whose mean errors reached 10%), and the static one typically 7% (15, many measured at room temperature, whose mean errors reached 21%)."}, "notes": ["Perturbation theory here doesn't take r²SCAN with spin, so the electronic permittivity is HSE06's, on the same structure.", "The indices and the reflectance, at normal incidence, hold well below the gap and above the vibrations, and the polarisability is by Clausius and Mossotti's relation. A single permittivity is a mean over directions, and the single index and the reflectance follow from the mean electronic permittivity. The principal indices are listed lowest first, and the birefringence is their spread.", "Tensors have x along a and y in the plane of a and b, and a Born tensor is that of the atom at its site's listed position, with a row for each direction of the field. An element's sites are numbered in the structure's order.", "The listed frequencies are harmonic, at Γ and transverse, with each degenerate set given once. Stability away from Γ wasn't calculated.", "The remaining notes are on the crystal's structure and ground state.", "In our tests on oxides of divalent Mn or Ni, the gap in r²SCAN with a U was mostly too narrow, by up to 1.8 eV.", "r²SCAN+U can choose the wrong magnetic order, or give one to a crystal that really has none."], "caution": "Some of these results are doubtful; see the notes after them.", "structure": {"cell": {"a": 9.496, "b": 12.916, "c": 3.029}, "sites": [["Mn", "2a", 0, 0, 0], ["Mn", "2d", 0, 0.5, 0.5], ["Mn", "4g", 0.2446, 0.386, 0], ["Mn", "4h", 0.0037, 0.2263, 0.5], ["B", "4g", 0.2261, 0.6386, 0], ["O", "4g", 0.1275, 0.1392, 0], ["O", "4g", 0.153, 0.7314, 0], ["O", "4g", 0.1536, 0.5465, 0], ["O", "4h", 0.1192, 0.359, 0.5], ["O", "4h", 0.121, 0.9199, 0.5]], "relaxed_in": "r²SCAN+U (U = 1.7 eV on Mn)", "starting_structure": "a measured one from the Crystallography Open Database"}, "values": {"static_permittivity": 12.7, "electronic_permittivity": 4.88, "ionic_permittivity": 7.79, "refractive_index": 2.21, "principal_refractive_indices": [2.008, 2.188, 2.412], "birefringence": 0.404, "reflectance_below_the_gap": 0.142, "electronic_polarisability_Å3_per_formula_unit": 12.5, "static_permittivity_tensor": [[12.1, 0, 0], [0, 10.5, 0], [0, 0, 15.4]], "electronic_permittivity_tensor": [[4.79, 0, 0], [0, 4.03, 0], [0, 0, 5.82]], "born_charges_e": [{"site": "Mn1", "mean": 2.37, "tensor": [[2.44, 1.01, 0], [-0.12, 2.68, 0], [0, 0, 2.0]]}, {"site": "Mn2", "mean": 2.42, "tensor": [[3.12, -1.16, 0], [0.22, 1.8, 0], [0, 0, 2.35]]}, {"site": "Mn3", "mean": 3.08, "tensor": [[2.09, -0.85, 0], [-0.57, 2.23, 0], [0, 0, 4.93]]}, {"site": "Mn4", "mean": 2.49, "tensor": [[2.74, 0.29, 0], [0.09, 2.37, 0], [0, 0, 2.37]]}, {"site": "B", "mean": 2.13, "tensor": [[2.93, -0.82, 0], [0.35, 2.86, 0], [0, 0, 0.61]]}, {"site": "O1", "mean": -2.06, "tensor": [[-2.81, -0.5, 0], [0.35, -1.95, 0], [0, 0, -1.42]]}, {"site": "O2", "mean": -2.09, "tensor": [[-2.34, 0.96, 0], [0.1, -2.48, 0], [0, 0, -1.46]]}, {"site": "O3", "mean": -1.93, "tensor": [[-1.87, 0.36, 0], [-0.63, -2.51, 0], [0, 0, -1.41]]}, {"site": "O4", "mean": -1.89, "tensor": [[-1.75, 0.65, 0], [0.04, -1.18, 0], [0, 0, -2.73]]}, {"site": "O5", "mean": -2.14, "tensor": [[-1.76, -0.61, 0], [-0.01, -1.59, 0], [0, 0, -3.07]]}], "infrared_active_frequencies_cm-1": [97, 104, 109, 119, 124, 135, 138, 148, 166, 187, 193, 220, 222, 238, 247, 249, 261, 267, 267, 277, 284, 288, 295, 303, 307, 312, 331, 368, 377, 426, 430, 439, 475, 488, 554, 557, 604, 605, 607, 615, 688, 931, 934, 1201, 1232, 1242, 1274], "permittivity_that_each_adds": [0.0, 0.01, 0.02, 0.0, 0.0, 0.01, 0.01, 0.01, 0.0, 0.02, 0.05, 0.31, 0.42, 1.44, 0.0, 0.15, 0.12, 0.11, 0.31, 0.0, 1.23, 0.11, 0.0, 0.65, 0.01, 0.46, 0.0, 0.18, 0.02, 0.13, 1.25, 0.18, 0.07, 0.0, 0.02, 0.06, 0.0, 0.0, 0.0, 0.01, 0.07, 0.0, 0.0, 0.18, 0.09, 0.07, 0.0], "other_optical_frequencies_cm-1": [51, 72, 88, 95, 112, 118, 126, 126, 137, 139, 145, 159, 180, 201, 203, 219, 222, 225, 231, 242, 246, 247, 259, 262, 267, 267, 275, 282, 286, 287, 292, 301, 312, 313, 346, 356, 425, 425, 429, 433, 460, 468, 481, 549, 554, 605, 608, 611, 618, 688, 688, 688, 931, 932, 1198, 1245, 1278, 1296], "highest_polar_longitudinal_frequency_cm-1": 1312}, "ground_state": {"method": "r²SCAN+U", "program": "dft", "energy_above_hull_meV_per_atom": 0, "magnetic_order": "antiferromagnetic"}, "notes_on_the_results": {"notes": ["Of the 7.79 that the ions add to the mean permittivity, 1.44 comes from the vibration at 238 cm⁻¹ (kinetic energy 64% O, 24% Mn and 11% B), 1.25 from that at 430 cm⁻¹ (76% O and 24% Mn) and 1.23 from that at 284 cm⁻¹ (56% O and 40% Mn). The lowest vibration that adds 0.1 or more is at 220 cm⁻¹ (89% O), and adds 0.31. The polar vibrations' mean frequency, weighted by what each adds and taken over inverse squares, is 291 cm⁻¹.", "The lowest optical vibration's kinetic energy is 72% Mn and 28% O, and the highest one's 73% B and 26% O.", "Where the gap without exact exchange is narrow or closed, as it is here, HSE06's electronic permittivity can be far off.", "The structure's symmetry forbids piezoelectricity.", "For comparison, the crystal was relaxed again and calculated wholly in PBEsol, with a U of 3.9 eV on Mn. Its volume there is 0.3% larger. Its gap on the k-mesh is then 0.66 eV. That gives a mean electronic permittivity of 7.11 and a static one of 15.0, with the lowest vibration at 50 cm⁻¹. That relaxation, and any run in PBEsol with phonons or Berry phases, count in this record's times, but not in its values.", "The remaining notes are on the crystal's structure and ground state.", "Its volume ends 6% larger than in the measured structure from which it began, which is beyond the usual error.", "In its magnetic order, a distortion shifts atoms by up to 0.06 Å, which is averaged out in the structure that is given."]}, "run_times": {"this_property": ["r²SCAN+U finite-difference Γ-point phonons with their ground state (72 atoms, 48 k-points, spin-polarised): 3.1 h on 16 vCPUs (AMD EPYC).", "r²SCAN+U single point with Berry-phase polarisation, 55 runs (72 atoms, 72 k-points, spin-polarised): 2.3 to 10 min each on 16 vCPUs, summing to 4.1 h.", "HSE06 single point (72 atoms, 12 k-points, spin-polarised): 1.7 h on 16 vCPUs (AMD EPYC).", "HSE06 DFPT permittivity and Born charges with their ground state (72 atoms, 12 k-points, further k-points of its own for the field's response, spin-polarised): 73 min on 32 vCPUs (AMD EPYC).", "PBEsol+U single point, 4 runs (72 atoms, spin-polarised): from 18 s (12 k-points) to 66 s (64 k-points) on 16 vCPUs (AMD EPYC), summing to 2.6 min.", "PBEsol+U search for the lowest filling of the orbitals (72 atoms, 4 k-points, spin-polarised, light settings): 1.8 min on 4 vCPUs (AMD EPYC).", "PBEsol+U relaxation (72 atoms, 45 k-points, spin-polarised, 6 steps): 82 s on 16 vCPUs (AMD EPYC).", "PBEsol+U single point with band energies, 2 runs (72 atoms, 48 k-points, spin-polarised): 84 s (bands at 18 k-points) and 3.3 min (bands at 55 k-points) on 16 vCPUs (AMD EPYC).", "PBEsol+U DFPT Γ-point phonons, permittivity and Born charges with their ground state (72 atoms, 48 k-points, further k-points of its own for the field's response, spin-polarised): 46 min on 16 vCPUs (AMD EPYC).", "Together these used 196 vCPU-hours."]}}